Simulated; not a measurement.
{"formula": "Rb6SnCl8", "space_group": "R-3", "property": "spin–orbit splittings at the band edges", "method": {"name": "r²SCAN with spin–orbit coupling", "program": "dft", "known_error": "In our tests on 11 semiconductors with no atom heavier than tellurium, r²SCAN's split-off energies were typically 5% under the measured ones (in Carrier and Wei, arXiv:cond-mat/0403409), while its gaps are usually too narrow, and its spin splittings have had only one test against measurement (Sakano et al., arXiv:1205.3005)."}, "notes": ["The bands, and so the gap, were made self-consistent with spin–orbit coupling, with no atom moved.", "The crystal has an inversion, which with time reversal keeps every level twofold, so no band's spins are split.", "Coordinates of k are in the reciprocal axes of the conventional cell.", "The remaining notes are on the crystal's structure and ground state.", "The gap of a halide in r²SCAN+rVV10 is typically 25 to 35% too narrow, by our tests.", "With spin–orbit coupling a gap in r²SCAN+rVV10 is usually too narrow, so it needn't be nearer the real one than the gap without."], "structure": {"cell": {"a": 9.484, "c": 19.081}, "sites": [["Rb", "18f", 0.0161, 0.4047, 0.9197], ["Sn", "3a", 0, 0, 0], ["Cl", "6c", 0, 0, 0.3421], ["Cl", "18f", 0.0085, 0.2518, 0.0846]], "relaxed_in": "r²SCAN+rVV10", "starting_structure": "a calculated one from the Alexandria database"}, "values": {"r²SCAN_gap_without_the_coupling_eV": 4.18, "r²SCAN_gap_with_the_coupling_eV": 4.03, "valence_top_at": "zone-boundary point k = (0, 0, 1.5)", "conduction_bottom_at": "zone-boundary point k = (0.5, 0, 0.5)", "valence_spin_splitting_meV": 0, "valence_spin_splitting_coefficient_α_eV_Å": 0, "conduction_spin_splitting_meV": 0, "conduction_spin_splitting_coefficient_α_eV_Å": 0}, "ground_state": {"method": "r²SCAN+rVV10", "program": "dft", "energy_above_hull_meV_per_atom": 35, "magnetic_order": "none"}, "notes_on_the_results": {"notes": ["Without the coupling, the conduction edge at the zone-boundary point k = (0.5, 0, 0.5) has three levels within 317 meV. With it, the second pair of levels there lies 374 meV higher than the first, and the third 560 meV higher. The closest fit to one threefold level has a split-off energy of 402 meV. That doesn't count as a value, since levels so far apart may be unrelated, and fit by chance.", "Without the coupling, the valence edge isn't a threefold level that lies clear of the other bands, so it gets no split-off energy."]}, "run_times": {"this_property": ["r²SCAN single point, 2 runs (15 atoms): 7 s (3×3×3 k-mesh) and 14 s (80 k-points) on 4 vCPUs (Intel Xeon).", "r²SCAN single point with band energies, 2 runs (15 atoms, 3×3×3 k-mesh): 9 s (bands at 44 k-points) and 9 s (bands at 34 k-points) on 16 vCPUs (Intel Xeon).", "r²SCAN+SOC single point with band energies (15 atoms, 3×3×3 k-mesh, with a search for the band edges over many further k-points): 23 s on 16 vCPUs (Intel Xeon).", "Together these used 12 vCPU-minutes."]}}